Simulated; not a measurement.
{"formula": "SrPt3", "space_group": "R-3m", "property": "plasma frequency and Fermi velocity", "method": {"name": "r²SCAN", "program": "The DFT code and BoltzTraP2 26.3.1", "known_error": "In our tests on 28 metals, its plasma frequencies missed the measured ones by 13% in the median and were mostly too high, most of all in the magnets Fe and FeSn, at 1.7 and 2.6 times the measured."}, "notes": ["BoltzTraP2 interpolated the bands from 290 irreducible k-points. The sums over the Fermi surface are at 300 K, without spin–orbit coupling. The plasma frequency is Drude's, unscreened. All electrons are taken to have one mean free path λ, which isn't calculated. Correlations that make electrons heavier are left out."], "structure": {"cell": {"a": 5.483, "c": 26.647}, "sites": [["Sr", "3a", 0, 0, 0], ["Sr", "6c", 0, 0, 0.1409], ["Pt", "3b", 0, 0, 0.5], ["Pt", "6c", 0, 0, 0.3319], ["Pt", "18h", 0.1659, 0.8341, 0.2506]], "relaxed_in": "r²SCAN", "starting_structure": "a calculated one from the Open Quantum Materials Database"}, "values": {"plasma_frequency_eV": 3.25, "rms_fermi_velocity_1e5_m_per_s": 3.88, "resistivity_times_mean_free_path_1e-16_ohm_m2": 20.2, "lowest_plasma_frequency_eV": 2.22, "highest_plasma_frequency_eV": 3.66, "resistivity_times_mean_free_path_along_best_axis_1e-16_ohm_m2": 16.5, "resistivity_times_mean_free_path_along_worst_axis_1e-16_ohm_m2": 36.8}, "ground_state": {"method": "r²SCAN", "program": "dft", "energy_above_hull_meV_per_atom": 0, "magnetic_order": "none"}, "notes_on_the_results": {"notes": ["The plasma frequency is 3.66 eV in the ab plane and 2.22 along c, with a root mean square of 3.25. On their own k-mesh, these sums have 0.52 states per eV and atom at the Fermi level.", "The resistivity times λ is 16.5 × 10⁻¹⁶ Ω m² in the ab plane and 36.8 along c, with a harmonic mean of 20.2."]}, "run_times": {"this_property": ["r²SCAN single point with band energies (12 atoms, 196 k-points, bands at 48 k-points): 26 s on 4 vCPUs (AMD EPYC).", "r²SCAN single point with band energies, 4 runs (12 atoms, 196 k-points): from 12 s (bands at 98 k-points) to 33 s (bands at 320 k-points) on 16 vCPUs (AMD EPYC), summing to 97 s.", "BoltzTraP2, band interpolation and Boltzmann transport, 3 runs (12 atoms, 7 bands): from 3 s (48 irreducible k-points) to 4 s (290 irreducible k-points) on 4 vCPUs (Intel Xeon), summing to 10 s.", "Together these used 28 vCPU-minutes."]}}